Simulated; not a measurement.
{"fragment": "SiH3CH3", "formula": "SiCH6", "covered_by": "Si*, 14 in the cell, or 14.4 a nm²", "face": "CsCl-type RuSi(110)", "about": "Part of a network of reactions for the thermal atomic layer deposition of RuSi on itself. The slab was cut from the crystal at rev-vdW-DF2's lattice (a = 2.931 Å), and is 6.3 Å thick, with its lowest 50% of atoms held and Ru and Si outermost. In rev-vdW-DF2 it had the lowest surface energy of 8 endings of 5 low-index faces that aren't polar, each in its smallest cell, at chemical potentials midway between those of the film's equilibria with its two neighbouring solids. In rev-vdW-DF2's tests of this slab with Cl, CO and an adatom, a finer k-mesh than the energies' moved an energy of adsorption by up to 0.03 eV (1.5%), a wider cell (where the site was the same) by 0.02 eV (1.1%), and more held layers by 0.04 eV (2.2%), where the percentages are of those energies' mean size. The film is taken to be this form of the crystal, though it may grow in another, or be amorphous.", "method": "Plane-wave PAW DFT in our DFT code. rev-vdW-DF2 made the structures and vibrations, from starts that learned potentials proposed, and r²SCAN+rVV10, optB88-vdW and RPBE are single points on those structures. optB88-vdW is close kin to rev-vdW-DF2, so their agreement shows little. RPBE has no dispersion, so it binds large fragments too weakly, to the slab and to each other. A star marks what is adsorbed. Energies are electronic, with no zero-point energy unless they say so. PET-MAD ran with D3 dispersion. The slab is Ru32Si32, with its lowest 32 atoms held, in a cell of 0.97 nm² by 27.5 Å, with a dipole correction. Its k-mesh is 2×2 shifted for structures and 3×3 for energies, which are extrapolated from a Gaussian smearing of 0.2 eV. Each energy had a search for lower electronic states. rev-vdW-DF2's also tested for a magnet, and the other methods have spin only where it found one. In a bond or a structure the slab's atoms are marked (s) and the layer's (l), and z is from the slab's highest atom under the layer alone. Atoms count as bonded within 1.22 times the sum of their covalent radii plus 0.1 Å, and hollows of different stacking aren't told apart. Wavenumbers are with the slab held still, so by the reduced mass the stretch of a bond to one of its atoms is too low, by up to about half where that atom is much the lighter. The layer is held still too, so the stretch of a heavy atom's bond to one of its light atoms can be several times too low. The layer serves as the surface. Its atoms stay near their places in the lowest arrangement found in which all touch the slab, and none of the slab's moves by over about 1.8 Å. Each energy is taken against that layer alone. Whatever the equation names is added to the whole layer. Whether such a layer would form, or last at a process's temperature, isn't tested here.", "the_layer_alone_in_rev-vdW-DF2": {"copies_by_their_bonds": {"Si to 1 Ru and 1 Si": 10, "Si to 2 Ru and 1 Si": 4}, "contacts_of_bonding_length_between_copies": {"Si–Si": 22}}, "known_errors": ["Against 9 binding energies of H, O and small molecules on Ru, Rh and Ir, derived from measurements, the mean absolute error was 0.33 eV (29% of the mean size) in rev-vdW-DF2, 0.49 (43%) in r²SCAN+rVV10, 0.33 (29%) in optB88-vdW and 0.29 (25%) in RPBE. In rev-vdW-DF2, all of them were too strong. RPBE's error is mostly that of NH₃ and two alkanes, which it binds too weakly or not at all. In rev-vdW-DF2, 7 differences between them of over 0.2 eV (0.61 on average) were 25% off, and 100% had the right sign. So rev-vdW-DF2 missed our pass mark (0.2 eV and 25%, with differences under 50% off and 85% right in sign). Trends between faces are barely tested. No measured case had a halogen, a precursor or a large ligand, or was on Mo or a compound.", "That check is of clean faces. Among spectators only two values were checked, water's binding among O on Ru and CO's barrier to burning among O on Rh (with 0.44 of a layer, against the measured 0.5), and the mean absolute error was 0.18 eV (20% of the mean size) in rev-vdW-DF2, 0.33 (37%) in r²SCAN+rVV10, 0.18 (21%) in optB88-vdW and 0.27 (30%) in RPBE. These are too few for a pass.", "A lower arrangement may exist. A fragment that is no step's reactant has seldom had such a start.", "Of 161 random states and tops on covered faces, a search twice as long from another seed found one lower by over 0.1 eV for 29 (18%), by 1.12 eV at most, and only a higher one for 25. It found one for 1 of the 2 that had none.", "In 14 random cases with no spin in the narrower cells, VASP's r²SCAN+rVV10 gave the saddles' heights over their two ends within 0.008 eV of this program's on average (1.0% of their mean size), and 0.04 eV at worst."], "search": "The learned potential PET-MAD relaxed 40 starts, and then 16 changes to the lowest. The starts brought the free molecule down onto the layer, so a lower form may lie behind a barrier. Another learned potential relaxed the lowest again, with more starts. DFT relaxed 5 of the proposed structures.", "reaction": "SiH3CH3(g) → SiH3CH3*", "its_energy_eV": {"covered": {"rev-vdW-DF2": -0.3, "r²SCAN+rVV10": -0.3, "optB88-vdW": -0.37, "RPBE": 0.13, "range": "0.50 eV, 182% of their mean size (0.07 eV without RPBE)", "signs": "differ, but only by RPBE's"}, "clean": {"rev-vdW-DF2": -1.65, "r²SCAN+rVV10": -1.86, "optB88-vdW": -1.47, "RPBE": -0.89}}, "rise_from_the_clean_face_eV": {"rev-vdW-DF2": 1.35, "r²SCAN+rVV10": 1.56, "optB88-vdW": 1.1, "RPBE": 1.02, "range": "0.54 eV, 43% of their mean size (0.46 eV without RPBE)", "signs": "agree"}, "in_rev-vdW-DF2": {"bonded": "no bond to the slab", "bonded_on_the_clean_face": "Si to 2 Ru; H to 1 Ru (×2)", "bonds_to_the_slab_Å": "none, and the nearest contact is 3.24 Å", "own_bonds_Å": {"C1–H2": 1.1, "C1–H3": 1.1, "C1–H4": 1.1, "C1–Si5": 1.88, "Si5–H6": 1.49, "Si5–H7": 1.5, "Si5–H8": 1.5}, "bader_charge_e": -0.03, "bader_charges_e": {"C1": -0.72, "H2": 0.01, "H3": 0.01, "H4": 0.01, "Si5": 2.66, "H6": -0.66, "H7": -0.67, "H8": -0.67}, "work_function_eV": {"the_layer_alone": 4.31, "with_it": 4.3}, "wavenumbers_cm-1": "29 35 48 65 90 98 210 504 508 681 853 854 905 923 930 1240 1405 1408 2132 2134 2153 2941 3014 3021", "structure_Å": "C1 0.00 0.00 5.74; H2 0.29 0.95 6.20; H3 -0.91 -0.36 6.25; H4 -0.26 0.20 4.69; Si5 1.39 -1.26 5.87; H6 1.72 -1.52 7.30; H7 2.63 -0.77 5.19; H8 0.99 -2.56 5.24"}, "notes": ["SiH3CH3* is bound differently on the clean face (Si to 2 Ru; H to 1 Ru (×2)), so the two faces' values are of unlike states."], "doubts": ["Some of these results are doubtful; see the notes after them."], "notes_on_the_results": {"doubts": ["On PET-MAD 20 of 40 starts of SiH3CH3* on the clean face broke up, so it may split as it lands. Its state is only the lowest that stayed whole."]}, "run_times": ["a search for a fragment's layers with the learned potential PET-MAD (84 atoms): 1,604 s on 16 vCPUs (AMD EPYC).", "anneals by molecular dynamics, and relaxations with a learned potential, and not DFT (78 atoms): 102 s on one shared H100.", "relaxations with a learned potential, and not DFT, 2 runs (78 to 86 atoms): 2 to 11 s each on one shared H100.", "rev-vdW-DF2 relaxation of a slab in our DFT code, 9 runs (78 to 86 atoms): 53 to 469 s each on 16 vCPUs (AMD EPYC, Intel Xeon).", "rev-vdW-DF2 single point on a slab in our DFT code, with a search for lower electronic states, 4 runs (78 to 86 atoms): 35 to 690 s each on 16 vCPUs (AMD EPYC, Intel Xeon).", "a search for a fragment's poses with the learned potential PET-MAD (86 atoms): 177 s on 16 vCPUs (Intel Xeon).", "r²SCAN+rVV10 single point on a slab in our DFT code, with a search for lower electronic states, 2 runs (78 to 86 atoms): 134 to 353 s each on 16 vCPUs (Intel Xeon).", "optB88-vdW single point on a slab in our DFT code, with a search for lower electronic states, 2 runs (78 to 86 atoms): 30 to 59 s each on 16 vCPUs (AMD EPYC, Intel Xeon).", "RPBE single point on a slab in our DFT code, with a search for lower electronic states, 2 runs (78 to 86 atoms): 29 to 101 s each on 16 vCPUs (AMD EPYC, Intel Xeon).", "rev-vdW-DF2 force constants of an adsorbate by finite differences in our DFT code, 2 runs (86 atoms): 284 to 410 s each on 16 vCPUs (AMD EPYC, Intel Xeon)."]}